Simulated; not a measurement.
{"formula": "PdTeO3", "space_group": "P2_1/m", "property": "band gap", "method": {"name": "HSE06, without phonons or spin–orbit coupling, but for the values that name the coupling", "program": "dft", "known_error": "We have no test on such crystals, and in our tests on nine compounds of Pd, Pt or Ir without moments, none an oxide, fluoride or chloride, HSE06 missed the measured gap by 0.3 eV on average, either way."}, "notes": ["The change that spin–orbit coupling makes to the gap is from HSE06 made self-consistent with it.", "Coordinates of k are in the reciprocal axes of the conventional cell."], "caution": "The crystal's structure or ground state is in some doubt; see the notes after the results.", "values": {"band_gap_eV": 2.05, "gap_type": "indirect", "valence_top_at": "zone-boundary point k = (0.5, 0, 0)", "conduction_bottom_at": "Γ", "least_direct_gap_eV": 2.47, "least_direct_gap_at": "Γ", "band_gap_with_spin_orbit_eV": 2.02, "least_direct_gap_with_spin_orbit_eV": 2.43}, "structure": {"cell": {"a": 3.885, "b": 6.245, "c": 6.396, "beta": 102.86}, "sites": [["Pd", "2a", 0, 0, 0], ["Te", "2e", 0.3561, 0.25, 0.6421], ["O", "2e", 0.2891, 0.25, 0.937], ["O", "4f", 0.3132, 0.5241, 0.2965]], "relaxed_in": "r²SCAN+rVV10", "starting_structure": "a calculated one from the Alexandria database"}, "ground_state": {"method": "r²SCAN+rVV10", "program": "dft", "energy_above_hull_meV_per_atom": 70, "band_gap_eV": 0.77, "band_gap_with_spin_orbit_eV": 0.74, "magnetic_order": "none"}, "notes_on_the_results": {"notes": ["The remaining notes are on the crystal's structure and ground state.", "Learned potentials relaxed some other structures of this formula and put them higher, and DFT didn't calculate them, so one may still be lower."]}, "run_times": {"this_property": ["HSE06 single point with band energies (10 atoms, 112 k-points, bands at 2 k-points): 27 s on 16 vCPUs (AMD EPYC).", "HSE06 single point (10 atoms, 36 k-points): 8 s on 16 vCPUs (AMD EPYC).", "HSE06+SOC single point (10 atoms, 36 k-points): 48 s on 16 vCPUs (AMD EPYC).", "Together these used 22 vCPU-minutes."]}}